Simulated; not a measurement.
{"formula": "CuGaTe1.5S0.5", "space_group": "I-42d", "property": "random alloy", "of": {"alloy": "CuGa(Te1-xSx)2", "x": 0.25}, "method": {"name": "r²SCAN+rVV10 on a special quasirandom cell of 96 atoms, at 0 K and without the entropy of mixing; the gap is HSE06's without spin–orbit coupling, self-consistent on one k-point, plus what a dense mesh adds in the end members, and with degenerate band edges averaged", "program": "The DFT code, and icet 4.0 for the arrangement", "known_error": "In our tests on 14 alloys of tetrahedral semiconductors, the gap (with spin–orbit coupling, where that was calculated) was on average 0.2 eV narrower than the measured one (mostly at low temperature); and outside the nitrides the bowing was on average 0.1 eV off, and usually too small."}, "notes": ["The distances are means over each shared site's 4 nearest atoms."], "structure": {"cell": {"a": 5.827, "c": 11.579}, "sites": [["Cu", "4a", 0, 0, 0], ["Ga", "4b", 0, 0, 0.5], [{"Te": 0.75, "S": 0.25}, "8d", 0.2408, 0.25, 0.125]], "relaxed_in": "r²SCAN+rVV10", "starting_structure": "one between the relaxed CuGaTe2 and CuGaS2, both begun in the structure of CuGaTe2, which is a calculated one from the Materials Project"}, "values": {"band_gap_eV": 1.19, "band_gap_with_spin_orbit_eV": 1.07, "gap_type": "direct", "valence_top_at": "Γ", "conduction_bottom_at": "Γ", "bowing_at_this_x_eV": 2.15, "bowing_with_spin_orbit_eV": 2.05, "end_members_gaps_in_this_structure_eV": {"CuGaTe2": 1.39, "CuGaS2": 2.2}, "mixing_energy_meV_per_atom": 37.4, "interaction_parameter_eV_per_shared_site": 0.399, "formation_energy_eV_per_atom": -0.381, "density_g_per_cm3": 5.76, "volume_Å3_per_atom": 24.57, "volume_above_vegards_law_percent": 0.0, "mean_nearest_neighbour_distances_Å": {"Cu–Te": 2.56, "Cu–S": 2.31, "Ga–Te": 2.62, "Ga–S": 2.36}}, "ground_state": {"method": "r²SCAN+rVV10", "program": "dft", "energy_above_hull_meV_per_atom": 37}, "notes_on_the_results": {"notes": ["The gap with spin–orbit coupling is HSE06's, less the 0.12 eV that the coupling takes from r²SCAN+rVV10's gap in this cell.", "The structure is the supercell's average, in CuGaTe2's symmetry, and the atoms lie up to 0.39 Å from its sites. A learned potential took the relaxation's first steps, and DFT finished it.", "The formation energy is relative to fcc Cu, α-Ga, orthorhombic S₈ and trigonal Te."]}, "run_times": {"this_property": ["r²SCAN+rVV10 single point, 4 runs (8 atoms): from 6 s (75 k-points) to 12 s (75 k-points, spin-polarised) on 4 vCPUs (AMD EPYC), summing to 37 s.", "r²SCAN+rVV10 relaxation (8 atoms, 5×5×5 k-mesh, 5 steps): 11 s on 4 vCPUs (AMD EPYC).", "r²SCAN+rVV10 single point with band energies, 2 runs (8 atoms, 147 k-points): 7 s (bands at 3 k-points) and 17 s (bands at 70 k-points) on 4 vCPUs (AMD EPYC).", "r²SCAN+rVV10+SOC single point with band energies, 2 runs (8 atoms, 75 k-points): 14 s (bands at 8 k-points) and 35 s (with a search for the band edges over many further k-points) on 16 vCPUs (Intel Xeon).", "The learned potential PET-MAD, first guess at the structure, which DFT may not use (8 atoms): 16 s on 4 vCPUs (AMD EPYC).", "r²SCAN+rVV10 single point, 4 runs (8 atoms): from 9 s (75 k-points, spin-polarised) to 14 s (96 k-points) on 4 vCPUs (AMD EPYC), summing to 42 s.", "r²SCAN+rVV10 relaxation (8 atoms, 75 k-points, 6 steps): 10 s on 4 vCPUs (AMD EPYC).", "r²SCAN+rVV10 relaxation (96 atoms, 2×2×2 k-mesh, 5 steps): 3.1 min on 16 vCPUs (AMD EPYC).", "r²SCAN+rVV10 single point with band energies, 4 runs (8 atoms): from 6 s (12 k-points, bands at 3 k-points) to 12 s (75 k-points, bands at 61 k-points) on 4 vCPUs (AMD EPYC), summing to 34 s.", "r²SCAN+rVV10 single point with band energies (96 atoms, 1 k-point, bands at 3 k-points): 41 s on 16 vCPUs (AMD EPYC).", "The learned potential PET-MAD, relaxations of the shaken end members, with the choice of their supercell (96 atoms): 2.3 min on 4 vCPUs (AMD EPYC).", "HSE06 single point with band energies, 4 runs (8 atoms, bands at 3 k-points): from 14 s to 22 s (both of those: 12 k-points) on 16 vCPUs (AMD EPYC), summing to 76 s.", "icet and the learned potential PET-MAD, search for a special quasirandom structure, and its relaxation to start DFT from (96 atoms): 2.3 min on 4 vCPUs (AMD EPYC).", "r²SCAN+rVV10+SOC single point with band energies, 2 runs (8 atoms, 12 k-points, bands at 3 k-points): 13 to 23 s each on 4 vCPUs (AMD EPYC).", "r²SCAN+rVV10+SOC single point with band energies (96 atoms, 1 k-point, bands at 1 k-point): 2.7 min on 16 vCPUs (AMD EPYC).", "HSE06 single point with unfolded bands (96 atoms, 1 k-point, bands at 2 k-points): 34 min on 32 vCPUs (AMD EPYC).", "Together these used 21 vCPU-hours.", "Of these, the runs added for a random alloy's supercell (methods run: r²SCAN+rVV10, a learned potential, HSE06, r²SCAN+rVV10+SOC) used 21 vCPU-hours.", "A calculation may also rest on runs that weren't added for it.", "Its runs, timed or not, include those on its pure end members."]}}